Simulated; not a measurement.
{"formula": "CaV3O8", "space_group": "C2/m", "property": "surface energy and band edges", "of": {"face": "(0 0 1)", "termination": "half a plane of Ca, with O at 0.39 Å beneath it as cut"}, "method": {"name": "r²SCAN+U (U = 1 eV on V) on a slab, with HSE06 for the band edges that are marked so", "program": "dft", "known_error": "Magnets with a gap are untested, and on ten faces of other crystals ionisation energies were on average 0.8 eV too low in r²SCAN and 0.4 eV off in HSE06, and up to 1.7 and 1.1 too low. No slab in those tests had a U."}, "notes": ["The slab was started in the crystal's magnetic order, and no other was tried at the face.", "The moments are sizes, for each element's outermost atoms, however deep those lie. Each is within a sphere whose radius is about 0.4 of its atom's shortest bond, so a change in that bond at the face changes the value by that alone.", "The cut leaves half of one plane on each side, and a face that ends in a whole plane can have very different values.", "The cut breaks 12.7 Ca–O (2.38 to 2.39 Å) bonds per nm², for the two new faces together.", "In the slab's middle, the orbitals that have a U started from the crystal's own filling. Near its faces they went on from a thinner slab's, which had started from that too. The free atoms were slightly shaken. The outer ions' other fillings weren't searched, and one may lie lower.", "The slab is bare and stoichiometric. A learned potential (PET-OMat) chose its cut and starting positions, from which r²SCAN+U relaxed it, with its middle held. A reconstruction may have been missed.", "The remaining notes are on the crystal's structure and ground state.", "r²SCAN+U can choose the wrong magnetic order, or give one to a crystal that really has none.", "A U can give moments to a compound with one d electron that really has none, as it does the metal SrVO₃, and VO₂, whose ions really pair."], "caution": "Some of these results are doubtful; see the notes after them.", "values": {"surface_energy_J_per_m2": 0.69, "ionisation_energy_eV": 5.16, "electron_affinity_eV": 4.21, "ionisation_energy_hse06_eV": 6.23, "electron_affinity_hse06_eV": 3.82, "gap_at_face_eV": 0.95, "tensile_surface_stress_averaged_over_directions_N_per_m": 0.0, "outer_atoms_move_out_from_slab_middle_A": {"Ca": -0.36}, "moment_within_spheres_of_topmost_atoms_μB": {"V": 0.03}, "their_moment_within_spheres_in_the_crystal_μB": {"V": 0.02}}, "structure": {"cell": {"a": 8.387, "b": 5.614, "c": 6.78, "beta": 90.91}, "sites": [["Ca", "2a", 0, 0, 0], ["V", "2c", 0, 0, 0.5], ["V", "4i", 0.3629, 0, 0.726], ["O", "4i", 0.2172, 0, 0.5434], ["O", "4i", 0.2794, 0, 0.9427], ["O", "8j", 0.0237, 0.2402, 0.2903]], "relaxed_in": "r²SCAN+U (U = 1 eV on V)", "starting_structure": "a calculated one from the Open Quantum Materials Database", "slab": {"atoms": 72, "thickness_A": 20.3, "surface_cell": {"a": 5.05, "b": 9.41, "gamma": 82.7}}}, "ground_state": {"method": "r²SCAN+U", "program": "dft", "energy_above_hull_meV_per_atom": 16, "magnetic_order": "ferromagnetic", "kind_of_order_is_decided_in_this_method": false}, "notes_on_the_results": {"notes": ["In HSE06 the crystal and the slab may have their open shells in different states, so its band edges are less sure.", "The remaining notes are on the crystal's structure and ground state.", "Learned potentials relaxed some other structures of this formula and put them higher, and DFT didn't calculate them, so one may still be lower.", "The magnetic order is undecided, since the lowest states are too close to rank with confidence.", "The gap depends on the order: in r²SCAN+U and on the same k-points, another state, with opposed spins and no net moment, has a gap that is 0.19 eV wider."]}, "run_times": {"this_property": ["The learned potential PET-OMat, first guess at the structure, which DFT may not use (12 atoms): 7 s on 4 vCPUs (AMD EPYC).", "The learned potential PET-OMat, screening and relaxations of candidate slabs, 3 runs (at most 96 atoms): from 2.8 min (1 face) to 9.8 min (12 faces) on 16 vCPUs, summing to 16 min.", "r²SCAN+U relaxation in a fixed cell, 8 runs (spin-polarised): from 34 s (12 atoms, 195 k-points, 6 steps) to 6.2 min (72 atoms, 15 k-points, cell with vacuum, 8 steps) on 16 vCPUs (AMD EPYC), summing to 24 min.", "r²SCAN+U single point, 10 runs (spin-polarised): from 12 s (12 atoms, 195 k-points) to 1.8 min (72 atoms, 18 k-points, cell with vacuum) on 16 vCPUs, summing to 9.2 min.", "r²SCAN+U single point with band energies, 2 runs (72 atoms, bands at 22 k-points, spin-polarised, cell with vacuum): 3.3 min (15 k-points) and 3.6 min (18 k-points) on 16 vCPUs (AMD EPYC).", "r²SCAN+U single point with band energies, 2 runs (12 atoms, bands at 1 k-point, spin-polarised): 9 s (48 k-points) and 15 s (147 k-points) on 4 vCPUs (AMD EPYC).", "HSE06 single point with band energies (12 atoms, 48 k-points, bands at 3 k-points, spin-polarised): 22 s on 16 vCPUs (AMD EPYC).", "HSE06 single point, 2 runs (48 atoms, spin-polarised, cell with vacuum): 49 min (6 k-points) and 1.8 h (8 k-points) on 16 vCPUs (AMD EPYC).", "Together these used 57 vCPU-hours.", "These runs were for 3 cuts of its faces together."]}}